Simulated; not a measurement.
{"formula": "Zr2SnP", "space_group": "R3m", "property": "Bader charges", "method": {"name": "r²SCAN, with Bader's analysis of the density", "program": "our DFT code", "known_error": "In our tests on over 100 crystals, our DFT code's and VASP's mean charges of an element differed by 0.01 e in the median, and by about 0.3 e at most, in perchlorates, where our DFT code's match a calculation with all the electrons."}, "notes": ["Sites are numbered by element in the order of the structure's list, and are given only where an element's atoms differ by 0.05 e or more.", "A Bader charge is not an oxidation state: in a salt it's usually smaller, and in an alloy it also counts how the atoms share the space.", "Our own script averages the atoms' charges, and gives any maximum of the density on a bond between two like atoms of a non-metal or metalloid to those atoms.", "Electrons between the atoms, as in an electride, count as an atom's unless the density has a maximum there.", "The values leave out spin–orbit coupling."], "structure": {"cell": {"a": 3.626, "c": 22.366}, "sites": [["Zr", "3a", 0, 0, 0], ["Zr", "3a", 0, 0, 0.2013], ["Sn", "3a", 0, 0, 0.4326], ["P", "3a", 0, 0, 0.6009]], "relaxed_in": "r²SCAN", "starting_structure": "a calculated one from the Alexandria database"}, "values": {"mean_charges_e": {"Zr": 1.43, "Sn": -1.0, "P": -1.86}, "charges_of_unlike_sites_e": {"Zr1": 1.48, "Zr2": 1.38}, "mean_basin_volumes_Å3": {"Zr": 15.9, "Sn": 30.7, "P": 22.5}}, "ground_state": {"method": "r²SCAN", "program": "our DFT code", "energy_above_hull_meV_per_atom": 66, "magnetic_order": "none"}, "run_times": {"this_property": ["Our DFT code, r²SCAN single point with Bader charges (4 atoms, 2,700 k-points): 33 s on 4 vCPUs (AMD EPYC)."]}}